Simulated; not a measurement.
{"formula": "BaSm2CuO5", "space_group": "Pnma", "property": "relaxed structure and ground state", "method": {"name": "PBE+D3", "program": "our DFT code", "in_general": "The crystal is relaxed with density functional theory in our DFT code, a plane-wave PAW code, using PBE+D3, with spin. That is PBE, a GGA functional, with the D3(BJ) correction for dispersion forces. DFT starts from a learned potential's guess (PET-MAD or PET-OMat) where that lies near the starting structure, and from the starting structure too where the guess goes far. A few collinear magnetic orders are tried wherever a moment survives, and the relaxation keeps the starting symmetry unless such an order lowers it. All this is at 0 K, for perfectly ordered crystals, without zero-point energy, spin–orbit coupling or a Hubbard U.", "caveats": ["Sm's empty 4f level may really lie below the conduction band, and narrow the gap.", "Holding 4f in the core can leave false steps in formation energy against La and Lu, which keep it in the valence. We haven't measured them in PBE+D3. A frozen 4f shell overstates the lanthanides' contraction. In our r²SCAN tests against measured cells, insulators' volumes were typically 2% too large with Pr or Nd and 1 to 2% too small with Dy to Tm, against 0.5% too large with Y, La or Lu.", "Our PAW files hold the 4f electrons of Sm in the core, as those of a trivalent ion, so its 4f moments and levels are left out unless a method treats that shell by name."]}, "notes": ["Sm is calculated as trivalent, with its 4f electrons held in the core, so their moment and levels are left out. Its PAW file is pslibrary's, regenerated by Quantum ESPRESSO 7.5's atomic code with an added f projector that was set by agreement with VASP."], "structure": {"cell": {"a": 12.362, "b": 5.756, "c": 7.303}, "sites": [["Ba", "4c", 0.093, 0.25, 0.0687], ["Sm", "4c", 0.212, 0.25, 0.6121], ["Sm", "4c", 0.4256, 0.25, 0.8953], ["Cu", "4c", 0.3389, 0.25, 0.2818], ["O", "4c", 0.4029, 0.25, 0.5753], ["O", "8d", 0.0669, 0.5102, 0.6676], ["O", "8d", 0.2269, 0.0072, 0.3495]], "relaxed_in": "PBE+D3", "starting_structure": "a measured one from the Crystallography Open Database", "before_relaxation": {"space_group": "Pnma", "cell": {"a": 12.405, "b": 5.744, "c": 7.283}, "sites": [["Ba", "4c", 0.0942, 0.25, 0.0679], ["Sm", "4c", 0.211, 0.25, 0.6146], ["Sm", "4c", 0.4261, 0.25, 0.8946], ["Cu", "4c", 0.3408, 0.25, 0.2868], ["O", "4c", 0.405, 0.25, 0.576], ["O", "8d", 0.063, 0.511, 0.668], ["O", "8d", 0.226, 0.006, 0.351]]}}, "values": {"volume_Å3_per_atom": 14.43, "density_g_per_cm3": 7.43, "formation_energy_eV_per_atom": -2.686, "band_gap_eV": 0.85, "least_direct_gap_eV": 0.87, "magnetic_order_without_4f_moments": "antiferromagnetic", "net_spin_moment_without_4f_moments_μB_per_formula_unit": 0.0, "largest_atomic_spin_moment_without_4f_moments_μB": 0.54}, "measured": ["Measured at an unlisted temperature: a = 12.405 Å, b = 5.744 Å and c = 7.283 Å (Schiffler and Müller-Buschbaum, Zeitschrift für anorganische und allgemeine Chemie, 1986; COD 2002374). The relaxed volume is 0.1% larger. In the measured cell, the relaxed fractional coordinates put every atom within 0.05 Å of its measured place."], "notes_on_the_results": {"notes": ["Relaxed BaSm₂CuO₅: space group Pnma, 36 atoms in the primitive cell, 14.43 Å³ per atom, 7.43 g/cm³", "Neighbours: Ba has 11 O at 2.58 to 3.31 Å. Sm1 has 7 O (2 at 2.37, 3 at 2.38 and 2 at 2.40 Å). Sm2 has 7 O (3 at 2.35 and 4 at 2.42 Å) and 1 Cu at 3.02 Å. Cu has 5 O (2 at 1.99, 2 at 2.03 and 1 at 2.28 Å) and 2 Sm at 2.88 and 3.02 Å [CuO₅ square pyramid]. O1 has 1 Cu at 2.28 Å, 2 Sm at 2.35 and 2.38 Å and 3 Ba (1 at 2.58 and 2 at 2.88 Å). O2 and O3 have 1 Cu at 1.99 to 2.03 Å, 3 Sm at 2.35 to 2.42 Å and 2 Ba at 2.98 to 3.31 Å. The shortest Ba–Cu distance is 3.33 Å, Sm–Sm 3.35 Å, Ba–Sm 3.64 Å and Ba–Ba 3.82 Å.", "Formation energy: −2.686 eV per atom, from bcc Ba (space group Im-3m), rhombohedral Sm (space group R-3m), fcc Cu (space group Fm-3m) and O₂ molecules.", "Holding 4f in the core can leave false steps in formation energy against La and Lu, which keep it in the valence. We haven't measured them in PBE+D3. A frozen 4f shell overstates the lanthanides' contraction. In our r²SCAN tests against measured cells, insulators' volumes were typically 2% too large with Pr or Nd and 1 to 2% too small with Dy to Tm, against 0.5% too large with Y, La or Lu. Sm's empty 4f level may really lie below the conduction band, and narrow the gap.", "Magnetism: antiferromagnetic, with no net moment. Spins are opposed in half of the Cu–Cu pairs at 5.14 Å and in all at 5.76 Å. The spins form alternating (011) layers, 4.5 Å apart. The moments within atomic spheres, whose radii are about 0.4 of each atom's shortest bond and so grow with it, are Cu ±0.54, O2 ±0.09, O3 ±0.09 μB. Sm's 4f moment is left out, since its 4f electrons are held in the core.", "This is the lowest state found from 14 collinear starts. On the structure relaxed from parallel spins, rougher runs with fewer k-points give the states these energies in meV per Cu, by the share of Cu–Cu pairs that are opposed: this order (half at 5.14 Å, half at 5.86 Å, none at 6.20 Å and all at 7.30 Å), −18.9; half at 5.14 Å, half at 5.86 Å, none at 6.20 Å and none at 7.30 Å, −18.8; none at 5.14 Å, all at 5.86 Å, all at 6.20 Å and none at 7.30 Å, −18.3; all at 5.14 Å, none at 5.86 Å, all at 6.20 Å and none at 7.30 Å, −16.2; parallel, 0. With the full k-points, and relaxed only where that promised a gain, this state lies 19.5 meV per Cu below parallel spins. Relaxing this order promised next to no gain, so its structure is the one to which the parallel start relaxed. The list leaves out further states, from −11.4 up.", "Band gap (PBE+D3): 0.85 eV, indirect. The least direct gap is 0.87 eV. That is in the zone of the magnetic cell, which is twice as large as the crystal's primitive cell and folds its bands."]}, "run_times": {"this_calculation": ["The learned potential PET-OMat, first guess at the structure, which DFT may not use (36 atoms): 9 s on 4 vCPUs (Intel Xeon).", "Our DFT code, PBE+D3 single point, 9 runs (36 atoms): from 15 s (24 k-points, light settings) to 72 s (24 k-points, spin-polarised, light settings) on 4 vCPUs (AMD EPYC), summing to 6.9 min.", "Our DFT code, PBE+D3 single point, 14 runs (spin-polarised): from 16 s (72 atoms, 12 k-points, light settings) to 66 s (72 atoms, 45 k-points) on 16 vCPUs, summing to 7.6 min.", "Our DFT code, PBE+D3 relaxation (36 atoms, 40 k-points, spin-polarised, 8 steps): 4.0 min on 16 vCPUs (Intel Xeon).", "Our DFT code, PBE+D3 single point with band energies, 3 runs (72 atoms, 45 k-points, spin-polarised): from 2.3 min (bands at 10 k-points) to 8.1 min (bands at 48 k-points) on 16 vCPUs, summing to 15 min.", "s-dftd3, D3 dispersion energies at several volumes (36 atoms): 1 s on 4 vCPUs (AMD EPYC).", "Together these used 7.5 vCPU-hours."]}}